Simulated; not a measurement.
{"formula": "InAs", "space_group": "F-43m", "property": "the thermal expansion, the Grüneisen parameter, and the volume and bulk modulus when warm", "method": {"name": "quasi-harmonic phonons, starting from the crystal as relaxed in r²SCAN+rVV10", "program": "The DFT code; the learned potential PET-OMAD; the learned potential PET-MAD; the learned potential PET-OMat", "settings": {"functional": "r2SCAN", "axes": false}, "run_in": "r²SCAN+rVV10", "by_quantity": ["bulk modulus: r²SCAN+rVV10, Reuss's bound at 300 K", "Grüneisen parameter, linear thermal expansion: r²SCAN+rVV10, quasi-harmonic to first order, at 300 K", "heat capacity: r²SCAN+rVV10, quasi-harmonic to first order, at constant pressure, with the electrons' part, if any, at 300 K", "mean linear thermal expansion: r²SCAN+rVV10, quasi-harmonic to first order"], "in_general": "Phonons at a few wavevectors are calculated with the crystal pulled and pushed, after relaxing it in the chosen functional. Grüneisen's relation gives the expansion, at the volume of 0 K. Further anharmonicity and magnetic disorder are left out. For 50 simple crystals at 300 K, PBEsol and r²SCAN were typically 5–10% off measurement, and one time in ten a quarter off (Adachi, 2009; Corruccini and Gniewek, 1961; others). The DFT code gives the forces and stresses. Our own scripts take the compliance and the phonons by finite differences, and sum over the modes. Learned potentials, on structures that they relaxed, usually guide the choice of wavevectors and swelling.", "caveats": ["Learned potentials only chose its wavevectors and screened its stability.", "This first-order formula was chosen here over the full quasi-harmonic one because it matched measured expansions better, and this crystal may have been among those compared."]}, "values": {"mean_linear_thermal_expansion_at_300_K_by_r²SCAN+rVV10_in_10⁻⁶/K": 4.9, "mean_linear_thermal_expansion_from_300_to_1000_K_by_r²SCAN+rVV10_in_10⁻⁶/K": 5.3, "mean_Grüneisen_parameter_at_300_K_by_r²SCAN+rVV10": 0.63, "thermal_pressure_coefficient_at_300_K_by_r²SCAN+rVV10_in_MPa/K": 0.88, "Reuss_bulk_modulus_at_300_K_by_r²SCAN+rVV10_in_GPa": "58.8 (and 60.1 at 0 K without vibrations)", "heat_capacity_at_constant_pressure_at_300_K_by_r²SCAN+rVV10_in_J/(K·mol_of_atoms)": 23.8, "volume_at_300_K_with_vibrations_by_r²SCAN+rVV10_in_Å³_per_atom": "28.29 (and 28.13 without them)", "mean_linear_thermal_expansion_at_300_K_in_the_full_quasi-harmonic_approximation_by_r²SCAN+rVV10_in_10⁻⁶/K": 5.0, "share_of_the_positive_part_of_the_expansion_at_300_K_that_modes_with_a_negative_Grüneisen_parameter_cancel_by_r²SCAN+rVV10_in_%": 30}, "structure": {"cell": {"a": 6.083}, "sites": [["In", "4a", 0, 0, 0], ["As", "4c", 0.25, 0.25, 0.25]], "relaxed_in": "r²SCAN+rVV10", "starting_structure": "a measured one from the Crystallography Open Database"}, "notes_on_the_results": {"notes": ["Thermal expansion, quasi-harmonic to first order, in the DFT code with r²SCAN+rVV10. The phonons are frozen waves at 6 special wavevectors, in supercells of up to 12 atoms, with the crystal pulled and pushed by up to 0.8%. The wavevectors were chosen by the learned potentials PET-OMAD and PET-MAD, which give 4.8 and 4.7 × 10⁻⁶/K for the mean coefficient, on structures that the potentials relaxed and DFT didn't. In our tests such a set typically missed a denser one's mean coefficient by 1%, and one time in ten by 4%.", "At 300 K the mean linear coefficient is 4.9 × 10⁻⁶/K. The mean coefficient is 2.1 at 100 K, 4.3 at 200 K, 5.1 at 400 K, 5.3 at 500 K, 5.4 at 700 K, 5.4 at 1000 K and 5.4 at 1300 K, and averages 5.3 from 300 to 1000 K. The modes and the stiffness are kept as at 0 K, so a real crystal's coefficient usually rises further when hot.", "At 300 K the coefficient is the mean Grüneisen parameter, 0.63, times the heat capacity, 1.40 J/(K cm³), over three times the bulk modulus, 59.4 GPa by Reuss's bound, all at the volume that zero-point motion gives at 0 K. The first two multiply to the thermal pressure coefficient, by which the pressure rises at fixed volume: 0.88 MPa/K. The full quasi-harmonic approximation, which lets the crystal soften as it swells and here, as a simplification, takes each frequency as a straight line in the strain, gives 5.0 × 10⁻⁶/K, which is no surer.", "The lowest third of the modes, at 56 cm⁻¹ on average and with 68% of their kinetic energy on In, have a Grüneisen parameter of −0.71, and add −1.9 × 10⁻⁶/K to the mean coefficient. For the middle third (165 cm⁻¹, 51% on In) those are 1.21 and 3.1, and for the highest (219 cm⁻¹, 69% on As) 1.48 and 3.7. In our test, a finer set of wavevectors typically moved such a parameter by under 0.1, but by up to 0.4, and a frequency by up to 6%.", "Modes with a negative Grüneisen parameter, which stiffen as the crystal swells, take 2.1 × 10⁻⁶/K from the mean coefficient, which is 30% of what the rest adds. They lie at 52 cm⁻¹ on average, with 68% of their kinetic energy on In.", "Zero-point motion changes the static crystal's volume by +0.29%, and warming to 300 K by a further +0.25%, which makes 28.29 Å³ per atom. That takes the bulk modulus from the static crystal's 60.1 GPa to 58.8. The heat capacity at 300 K is 23.7 J/(K·mol of atoms) at constant volume, and 23.8 at constant pressure.", "The calculated modes' frequencies follow, in cm⁻¹ at the volume of 0 K, with each one's Grüneisen parameter under an even pressure in brackets. At q = (1/6, 1/6, 1/6), which stands for 7.4% of the zone: 2 × 28 (−0.52), 69 (1.20), 2 × 212 (1.39), 231 (1.26). At L, which stands for 3.7% of the zone: 2 × 42 (−1.99), 152 (0.73), 207 (1.54), 2 × 213 (1.50). At q = (1/2, 1/6, 1/6), which stands for 22.2% of the zone: 47 (−0.99), 56 (−0.16), 109 (1.14), 210 (1.47), 212 (1.51), 225 (1.26). At q = (1/2, 1/2, 1/6), which stands for 22.2% of the zone: 48 (−1.14), 65 (−0.19), 131 (0.99), 202 (1.46), 212 (1.51), 225 (1.44). At q = (5/6, 1/6, 1/6), which stands for 22.2% of the zone: 52 (−1.78), 66 (−0.64), 150 (1.17), 197 (1.36), 213 (1.61), 222 (1.52). At q = (5/6, 1/2, 1/6), which stands for 22.2% of the zone: 60 (−0.71), 76 (−0.25), 142 (1.13), 189 (1.42), 214 (1.61), 227 (1.50). Here q is in the reciprocal axes of the conventional cell.", "In DFT the crystal is stable at the wavevectors that were calculated, near the volume that zero-point motion gives it, and hasn't been tested elsewhere. The electrons are smeared by 0.25 eV, which can hide an instability that comes from states near the Fermi level. The crystal is stable throughout the zone in the learned potentials PET-OMAD, PET-MAD and PET-OMat, on structures that the potentials relaxed and DFT didn't. Left out are defects, melting and other changes of phase, and any anharmonicity beyond the modes' shift with strain."], "on_the_method": {"caveats": ["The wavevectors were chosen by the learned potentials PET-OMAD and PET-MAD, which give 4.8 and 4.7 × 10⁻⁶/K for the mean coefficient, on structures that the potentials relaxed and DFT didn't. In our tests such a set typically missed a denser one's mean coefficient by 1%, and one time in ten by 4%.", "For the middle third (165 cm⁻¹, 51% on In) those are 1.21 and 3.1, and for the highest (219 cm⁻¹, 69% on As) 1.48 and 3.7. In our test, a finer set of wavevectors typically moved such a parameter by under 0.1, but by up to 0.4, and a frequency by up to 6%."]}}, "run_times": {"this_calculation": ["The learned potential PET-OMAD, relaxation, and quasi-harmonic phonons in supercells (2-atom unit cell): 28 s on 4 vCPUs (AMD EPYC).", "The learned potential PET-MAD, relaxation, and quasi-harmonic phonons in supercells (2-atom unit cell): 28 s on 4 vCPUs (Intel Xeon).", "The learned potential PET-OMat, relaxation, and quasi-harmonic phonons in supercells (2-atom unit cell): 24 s on 4 vCPUs (Intel Xeon).", "r²SCAN+rVV10 single point, 10 runs: from 9 s (2 atoms, 16×16×16 k-mesh) to 2.8 min (4 atoms, 256 k-points) on 4 vCPUs (Intel Xeon), summing to 7.8 min.", "r²SCAN+rVV10 single point, 34 runs (12 atoms): from 44 s (90 k-points) to 3.0 min (100 k-points) on 16 vCPUs (Intel Xeon), summing to 39 min.", "Together these used 11 vCPU-hours."]}}